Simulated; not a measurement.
{"formula": "TiPt14Cu", "space_group": "P4/mmm", "property": "optical response and colour of a metal", "method": {"name": "r²SCAN", "program": "dft", "known_error": "In our tests on 21 metals, its reflectance near 633 nm missed the measured one by 4 percentage points in the median, but by 19 to 28 in copper, TiN and AuAl₂, and in an earlier test by 38 in VN."}, "notes": ["The spectrum is that of independent particles, without local fields or spin–orbit coupling. The free electrons' damping isn't calculated, but taken as 0.1 eV. The transitions between bands are smeared by 0.1 eV, and their lifetimes, which would smooth peaks and dips, are left out.", "A reflectance is a flat surface's at normal incidence, and the colour is that of its mirror reflection in daylight. They and ε are means over polarisations. The film is free-standing and has that mean ε, and the sunlight is AM1.5G. The sphere is far smaller than the wavelength, and a value for a range is a mean over photon energy.", "The lowest plasmon is taken as the first energy at which ε₁ rises through zero with an ε₂ under 2, or under 5 if that zero is sharp."], "structure": {"cell": {"a": 5.53, "c": 7.858}, "sites": [["Ti", "1a", 0, 0, 0], ["Pt", "1b", 0, 0, 0.5], ["Pt", "1d", 0.5, 0.5, 0.5], ["Pt", "2e", 0, 0.5, 0.5], ["Pt", "2f", 0, 0.5, 0], ["Pt", "8r", 0.2493, 0.2493, 0.242], ["Cu", "1c", 0.5, 0.5, 0]], "relaxed_in": "r²SCAN", "starting_structure": "a calculated one from the Alexandria database"}, "values": {"unscreened_plasma_energy_of_free_electrons_eV": 4.75, "least_unscreened_plasma_energy_over_polarisations_eV": 4.25, "polarisation_of_plasmon_and_onset": "across c", "lowest_plasmon_eV": null, "interband_onset_eV": null, "reflectance_percent": {"450 nm": 70, "550 nm": 74, "633 nm": 75, "650 nm": 75}, "permittivity_at_633_nm": {"ε1": -22, "ε2": 30}, "interband_ε2": {"0.5 eV": 151, "0.75 eV": 97, "1 eV": 68, "1.25 eV": 49, "1.5 eV": 46, "2 eV": 28, "3 eV": 13, "5 eV": 5.5}, "plasmonic_quality_−ε1/ε2_at_633_nm": 0.74, "colour_CIELAB": {"L*": 89, "a*": 0, "b*": 3, "C*": 3}, "sunlight_absorbed_by_an_opaque_piece_percent": 25, "daylight_through_a_10_nm_film_percent": 15, "width_of_hyperbolic_range_eV": 0.0, "absorption_of_a_small_sphere_in_water_um2_per_um3": {"400 to 700 nm": 11, "700 to 1350 nm": 2.4}, "mean_interband_ε2_from_800_to_2500_nm": 76}, "ground_state": {"method": "r²SCAN", "program": "dft", "energy_above_hull_meV_per_atom": 37, "magnetic_order": "none"}, "notes_on_the_results": {"notes": ["The free electrons' plasma energy is 4.75 eV (5.0 across c and 4.3 along c). The plasmon is given for light polarised across c, where the crystal conducts best. That polarisation's ε₁ first rises through zero at 6.50 eV, but with an ε₂ of 4.2 that is too damped to count as a plasmon. With such a loss a zero counts only if its width is under a fifth of its energy, and this one's width is 6.28 eV. That polarisation has no plasmon up to 24 eV.", "For light polarised across c, the ε₂ of the transitions between bands is already over 1 at 0.3 eV, the lowest energy that is looked at, so no onset is given.", "The absorption of a small sphere of it in water has no strong, clear peak between 0.5 and 5 eV, but rises to 97 μm² per μm³ by 5 eV. The sphere's plasmon needs ε₁ near −3.5 and a small ε₂.", "From 6.51 eV to 6.89 eV, ε₁ is negative for one polarisation and positive for another. But to count as hyperbolic it has to be larger in size than ε₂ in both, and no such range is 0.05 eV wide. Within that stretch it comes nearest at 6.64 eV, where ε is 0.09 + 4.4i across c and −0.22 + 4.3i along c."]}, "run_times": {"this_property": ["r²SCAN single point with independent-particle optics (16 atoms, 256 k-points, 294 bands, k·p interpolation between the k-points): 4.0 min on 4 vCPUs (Intel Xeon)."]}}